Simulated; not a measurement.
{"formula": "In7GaO12", "space_group": "C2/c", "property": "point defect", "of": {"defect": "Ga on In's site", "site": ["In", "4a", 0, 0, 0]}, "method": {"name": "r²SCAN supercell at one k-point, searched from several starting structures in PBEsol, corrected for its size, and set against HSE06's band edges", "program": "VASP 6.6.1, with our DFT code for the band edges and the permittivity, and pydefect 0.10.1 for the correction", "known_error": "This sort of defect wasn't checked systematically, but donors' levels deeper than 0.1 eV were 0.4 eV from measured ones on average, and anion vacancies' 0.6 eV; formation energies were 0.5 eV off for Schottky and Frenkel pairs, nearly all in halides, and a like calculation of neutral oxygen vacancies was 0.8 eV off."}, "notes": ["O₂ is taken as no richer than at 1000 K and 1 bar, and all else is at 0 K.", "An electron that might trap itself beside it wasn't sought. Only the nearest neighbours are listed, so longer bonds may be left out. HSE06 often makes so wide a gap too narrow, by a few tenths of an eV or, in the widest, by over 2 eV, so levels may lie further from one edge or both than is given, and one just inside the true gap may be missed. The edges' error also passes into the formation energies of charged states, and of those with a shallow or localised carrier.", "The remaining notes are on the crystal's structure and ground state.", "The gap of an oxide of Zn, Cd, In or tetravalent Sn in r²SCAN is often half the real one."], "caution": "Some of these results are doubtful; see the notes after them.", "structure": {"cell": {"a": 14.171, "b": 10.045, "c": 10.043, "beta": 134.84}, "sites": [["In", "4a", 0, 0, 0], ["In", "4e", 0, 0.2204, 0.25], ["In", "4e", 0, 0.7093, 0.25], ["In", "8f", 0.2148, 0.2512, 0.7178], ["In", "8f", 0.2446, 0.4973, 0.5299], ["Ga", "4b", 0, 0.5, 0], ["O", "8f", 0.0841, 0.3729, 0.4545], ["O", "8f", 0.098, 0.1341, 0.7419], ["O", "8f", 0.1269, 0.3665, 0.0392], ["O", "8f", 0.1336, 0.4155, 0.7617], ["O", "8f", 0.1346, 0.1396, 0.2293], ["O", "8f", 0.1398, 0.0983, 0.5065]], "relaxed_in": "r²SCAN", "starting_structure": "an ordered model of a disordered alloy, made by putting other elements into a structure from the Materials Project or the Crystallography Open Database and relaxing it with the learned potential PET-OMat"}, "values": {"host_band_gap_eV": 2.66, "stable_charges": [0], "transition_levels": [], "formation_energy_with_fermi_level_at_valence_band_top_eV": {"0": 0.38}, "formation_energy_with_fermi_level_in_mid_gap_eV": 0.38, "growth_for_these_energies": {"favours_the_defect": "most", "chemical_potentials_from_elements_at_0_K_eV": {"Ga": -0.6, "In": 0.0}, "in_equilibrium_with": ["the phases into which the crystal would decompose, in its place", "solid InGaO₃ from the Materials Project"]}}, "ground_state": {"method": "r²SCAN", "program": "our DFT code", "energy_above_hull_meV_per_atom": 19, "magnetic_order": "none"}, "notes_on_the_results": {"notes": ["Charges from +2 to −2 were calculated, in a supercell of 80 atoms whose images lie 10.0 Å apart. There, at one mean-value k-point, away from Γ, VASP relaxed 16 defect structures with PBEsol, and then, with r²SCAN, the best at each charge that the defect held. A relaxation stops, often at its first step in the second functional, once it is predicted to gain under 4 meV more in the first or 8 meV in the second, and that gain is counted. One that runs out of steps may have up to 50 meV left. The size correction (after Kumagai and Oba) uses a static permittivity of 10.8 to 11.0 by axis. Of three sites it is on the one that is lowest at a charge of 0, by 0.03 and 0.03 eV in PBEsol. Its other charges were started only there, and on another site its levels may differ. Of the five sites that In has, only three were calculated.", "Aligned by the mean electrostatic potential, HSE06's valence-band top lies 0.73 eV below r²SCAN's, and its conduction-band bottom 0.22 eV above r²SCAN's, whose gap is 1.71 eV with the supercell's settings. Unless it is said below, a deep level stays put while those edges move, so its depth changes by that edge's shift.", "At a charge of 0, it has 6 O at 2.03 to 2.08 Å, where In had 6 O at 2.17 to 2.21 Å. At a charge of +1 the defect has the localised hole. It is shared by two O, which close from 2.94 to 2.75 Å and hold 34% and 32% of its orbital.", "At a charge of +2 it or the atoms near it can rearrange, but the best such structure that was found misses being stable by 0.60 eV where it comes nearest: it has 6 O at 1.90 to 2.08 Å, where In had 6 O at 2.17 to 2.21 Å, and lies 0.3 Å off the site, and 2 O atoms have moved 0.5 to 0.7 Å towards the defect's site.", "These energies put the crystal 19 meV per atom above its competing phases of other formulas, which is within the functional's error, so it is taken as level with them, which narrows the chemical potentials' range or fixes them.", "The following capture's numbers are only for information, and aren't settled, since the energy of one of its two charges isn't. At a charge of +1 the defect can capture an electron from the conduction-band bottom, which frees 2.32 eV. The atoms then move, by 1.9 amu^½ Å in mass-weighted distance, and give 0.69 eV to phonons, so the emission peaks at 1.63 eV. Of that relaxation, 0.24 eV is the correction for the cell's size, mostly for the ions' polarisation beyond it. The motion and its forces are only those within the cell. By the forces that set off that motion, the phonons' mean energy is 50 meV, and so the Huang–Rhys factor is 14. That makes the band 0.44 eV wide at half its height in the cold, and 0.51 eV at 300 K. The two states' parabolas cross 0.96 eV up, which is the classical barrier to capture without light. Any error in HSE06's gap passes into these energies.", "A hole traps itself beside it by 0.33 eV, and in the perfect crystal by 0.38 eV, so the defect hardly binds it, and the energy and levels at a charge of +1 aren't counted.", "These numbers aren't settled, and are only for information. With the Fermi level at the valence-band top, the formation energy came out at 0.65 eV at a charge of +2 and 0.04 eV at +1. A localised carrier's energy is from an orbital of the distorted cell without it, and moves with its band edge from r²SCAN to HSE06. Counted from the valence-band top, the runs put the level (+1/0) at 0.33 eV."]}, "run_times": {"this_property": ["Our DFT code, r²SCAN single point (40 atoms, 24 k-points): 13 s on 4 vCPUs (AMD EPYC).", "Our DFT code, HSE06 single point with band energies (40 atoms, 3×3×3 k-mesh, bands at 3 k-points): 5.2 min on 32 vCPUs (AMD EPYC).", "Our DFT code, r²SCAN single point with band energies (40 atoms, 32 k-points, bands at 4 k-points): 14 s on 16 vCPUs (AMD EPYC).", "Our DFT code, r²SCAN DFPT Γ-point phonons, permittivity and Born charges with their ground state (40 atoms, 3×3×3 k-mesh, further k-points of its own for the field's response): 6.8 min on 16 vCPUs (AMD EPYC).", "pydefect, finite-size charge corrections, 19 runs: 1 to 4 s each on 4 vCPUs (AMD EPYC), summing to 44 s.", "Its runs, timed or not, include those on the perfect crystal, and any on an element, but not those behind its hull of competing phases."]}}